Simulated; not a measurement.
{"formula": "KCaSbI6", "space_group": "P312", "property": "Mössbauer parameters", "of": {"nucleus": "121Sb"}, "method": {"name": "r²SCAN+rVV10", "program": "dft", "known_error": "In our tests its isomer shifts missed 16 measured ones by 0.5 mm/s on average, and its quadrupole couplings missed 83 measured ones of various elements, three of them Sb's, by 10% in the median."}, "notes": ["The parameters are for atoms at rest. Velocities are for the γ ray of 37.13 keV. The coupling is eQVzz, for the ground level's tabulated quadrupole moment Q of −543 mb (Stone, IAEA, INDC(NDS)-0833, 2021).", "The isomer shift is against InSb, from the density at the nucleus by a straight line that is fitted to the measured shifts of 16 sites. In our tests that line put InSb itself at +0.47 mm/s, and not at zero. How well it ranks similar crystals hasn't been tested.", "Spin–orbit coupling is left out, which can move the gradients at and beside Sb and I. In our tests it moved some heavy elements' by next to nothing, and Bi's in Bi₂Se₃ by over half.", "The remaining notes are on the crystal's structure and ground state.", "The gap of a halide in r²SCAN+rVV10 is typically 25 to 35% too narrow, by our tests.", "With spin–orbit coupling a gap in r²SCAN+rVV10 is usually too narrow, so it needn't be nearer the real one than the gap without."], "values": {"sites": {"Sb": {"isomer_shift_mm_per_s": -8.57, "quadrupole_coupling_mm_per_s": 0.1, "Vzz_1e21_V_per_m2": -0.23, "asymmetry": 0, "Vzz_axis": "along c"}}}, "structure": {"cell": {"a": 7.86, "c": 7.392}, "sites": [["K", "1a", 0, 0, 0], ["Ca", "1d", "1/3", "2/3", 0.5], ["Sb", "1f", "2/3", "1/3", 0.5], ["I", "6l", 0.3688, 0.0078, 0.7404]], "relaxed_in": "r²SCAN+rVV10", "starting_structure": "a calculated one from the Alexandria database"}, "ground_state": {"method": "r²SCAN+rVV10", "program": "dft", "energy_above_hull_meV_per_atom": 33, "magnetic_order": "none"}, "notes_on_the_results": {"notes": ["By Löwdin's projections, Sb's valence shell holds 1.98 s and 2.37 p electrons, of which the p orbital along the axis of Vzz holds 0.79 electrons, and the two across it 0.79 each on average. These counts move charge from anions to cations, so they compare only between sites with like neighbours, and to about 0.03 electron. In our tests an imbalance of under 0.2 electron followed the gradient poorly. In a few test crystals an s electron was worth about −19 mm/s of shift, and a p electron +1."]}, "run_times": {"this_property": ["r²SCAN+rVV10 single point with electric field gradients (9 atoms, 5×5×5 k-mesh): 46 s on 4 vCPUs (Intel Xeon).", "r²SCAN+rVV10 single point (9 atoms, 5×5×5 k-mesh): 26 s on 4 vCPUs (AMD EPYC).", "Together these used 4.8 vCPU-minutes."]}}